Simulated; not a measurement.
{"formula": "ScTiN2", "space_group": "P4/mmm", "property": "surface energy and work function", "of": {"face": "(1 0 0)", "termination": "half a plane of ScN, with TiN at 1.54 Å beneath it as cut"}, "method": {"name": "r²SCAN on a slab", "program": "dft", "known_error": "In our r²SCAN tests, work functions were 0.2 eV too low on average and up to 0.7 (37 faces of 16 crystals), and five elements' mean surface energies within 21% of measurement; compounds' are untested."}, "notes": ["The surface stress is rough: in our test on one face of a metal, it went from 0.8 to 1.9 N/m with the mesh and the thickness.", "The cut leaves half of one plane on each side, and a face that ends in a whole plane can have very different values.", "The slab is bare and stoichiometric. A learned potential (PET-OMat) chose its cut and starting positions, from which r²SCAN relaxed it. A reconstruction may have been missed, and no other thickness was tried."], "structure": {"cell": {"a": 3.084, "c": 4.347}, "sites": [["Sc", "1a", 0, 0, 0], ["Ti", "1d", 0.5, 0.5, 0.5], ["N", "1b", 0, 0, 0.5], ["N", "1c", 0.5, 0.5, 0]], "relaxed_in": "r²SCAN", "starting_structure": "a calculated one from the Open Quantum Materials Database", "slab": {"atoms": 40, "thickness_A": 15.4, "surface_cell": {"a": 4.35, "b": 6.17, "gamma": 90.0}}}, "values": {"surface_energy_J_per_m2": 2.04, "work_function_eV": 1.77, "tensile_surface_stress_averaged_over_directions_N_per_m": 1.0, "outer_atoms_move_out_from_slab_middle_A": {"Sc": -0.13, "N": -0.22}}, "ground_state": {"method": "r²SCAN", "program": "dft", "energy_above_hull_meV_per_atom": 37, "magnetic_order": "none"}, "notes_on_the_results": {"notes": ["The cut breaks 29.8 Sc–Ti (3.08 Å), 14.9 Sc–N (2.18 Å), 14.9 Sc–Sc (3.08 Å), 14.9 Ti–N (2.18 Å) and 7.5 Ti–Ti (3.08 Å) bonds per nm², for the two new faces together.", "The remaining notes are on the crystal's structure and ground state.", "The crystal lies 37 meV per atom above another structure of this formula, one from Alexandria in space group R-3m."]}, "run_times": {"this_property": ["The learned potential PET-OMat, first guess at the structure, which DFT may not use (4 atoms): 10 s on 4 vCPUs (AMD EPYC).", "The learned potential PET-OMat, screening and relaxations of candidate slabs, 3 runs (at most 112 atoms): from 34 s (1 face) to 74 s (12 faces) on 16 vCPUs (AMD EPYC), summing to 2.4 min.", "r²SCAN relaxation in a fixed cell, 3 runs (cell with vacuum, 5 steps): from 19 s (28 atoms, 81 k-points) to 28 s (16 atoms, 144 k-points) on 16 vCPUs (Intel Xeon), summing to 72 s.", "r²SCAN single point, 3 runs: from 13 s (8 atoms, 2,574 k-points) to 31 s (28 atoms, 169 k-points, cell with vacuum) on 16 vCPUs, summing to 73 s.", "r²SCAN single point, 3 runs: from 11 s (4 atoms, 4,860 k-points) to 45 s (16 atoms, 324 k-points, cell with vacuum) on 4 vCPUs (Intel Xeon), summing to 84 s.", "Together these used 84 vCPU-minutes.", "These runs were for 3 cuts of its faces together."]}}